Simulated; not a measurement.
{"title": "Ligand's substitution by a radical, on hydroxylated monoclinic HfO₂(-111), with 2.3 terminal OH and 2.3 bridging OH per nm²: first Hf(NEtMe)₄ binds at O–H and loses NEtMe as HNEtMe; and in this step the radical OH replaces the grafted group's NEtMe, which leaves as a radical", "sort": "ligand's substitution by a radical", "process": "Steps of this sort occur in a plasma's half-cycle of atomic layer deposition. These molecules and this surface are one of many combinations that were calculated for comparison, and need not be a working process.", "equation": "O–Hf(NEtMe)₃* + OH → O–Hf(NEtMe)₂(OH)* + NEtMe", "notation": "A star marks what is bound to the surface. The atoms before a grafted atom count the surface's hydrogens that its ligands have taken, and it may be bonded to more. NEtMe is ethylmethylamido.", "surface": "hydroxylated monoclinic HfO₂(-111), with 2.3 terminal OH and 2.3 bridging OH per nm², carrying the product of O–H* + Hf(NEtMe)₄ → O–Hf(NEtMe)₃* + HNEtMe. Its Hf atom is bonded to two O of the face's own", "molecules": ["Hf(NEtMe)₄, tetrakis(ethylmethylamido)hafnium (TEMAH)", "OH, hydroxyl radical"], "series": [{"series": "on several surfaces: first Hf(NEtMe)₄ binds at X–H and loses NEtMe as HNEtMe; and in this step the radical OH replaces the grafted group's NEtMe, which leaves as a radical", "what_changes": "the surface", "here": "hydroxylated monoclinic HfO₂(-111), with 2.3 terminal OH and 2.3 bridging OH per nm²"}, {"series": "on hydroxylated monoclinic HfO₂(-111), with 2.3 terminal OH and 2.3 bridging OH per nm²: first HfL₄ binds at O–H and loses L as HL; and in this step the radical OH replaces the grafted group's L, which leaves as a radical", "what_changes": "the ligand L", "here": "NEtMe"}, {"series": "on hydroxylated monoclinic HfO₂(-111), with 2.3 terminal OH and 2.3 bridging OH per nm²: first Hf(NEtMe)₄ binds at O–H and loses NEtMe as HNEtMe; and in this step the radical R replaces the grafted group's NEtMe, which leaves as a radical", "what_changes": "the radical R", "here": "OH"}], "method": {"slab": "The slab was cut from the bulk crystal, with 3 trilayers, of which the lowest is held. Water was split on it, at places that were sought with the learned potential PET-MAD and ranked in r²SCAN+rVV10. Its back has the same ending, which is held too. The cell has r²SCAN+rVV10's own lattice constants. A terminal OH can lean over to bridge two Hf at almost no change of energy, so an adsorbate can move it. On the like face of ZrO₂ every OH is bridging. For this record DFT relaxed all but the 45 held atoms of the slab's 162 (Hf₃₇C₉H₃₅N₃O₇₈), in a periodic cell of 11.87 by 12.09 Å at 114° (1.31 nm²) that is 27.5 Å high.", "dft": "Plane-wave PAW DFT in our DFT code, with a cutoff of 540 eV (around which the plane waves fade out), the Γ point alone, Gaussian smearing of 0.01 eV and a dipole correction. Each gas is one molecule in a box, at the same cutoff. Structures were converged on r²SCAN+rVV10's own forces, to 0.03 eV/Å unless a doubt says otherwise, by our optimiser, in which a learned potential only chooses the next point. Each energy is then a single point with a search for lower electronic states, magnetic ones included. The values in HSE06-D3(BJ), rev-vdW-DF2, RPBE and ωB97M-V are such single points on r²SCAN+rVV10's structures, and not those methods' own minima or saddles. RPBE has no dispersion term, so can put a state that dispersion binds, as it does a large adsorbed molecule, far too high.", "search": "The radical was set down by rule at the 2 most open sites, and the path was sought in DFT from there. A wider search, with a learned potential, gave no path that DFT followed without other bonds changing. Another path, or another reaction altogether, may exist.", "zero_point_terms": "They are harmonic, from the vibrations of 20 atoms at and around the reacting bonds, with all the others held. Each is for r²SCAN+rVV10's own states, and needn't suit a method whose value is between others.", "warnings": "The optimiser's points go through the program's interface for dynamics, which can warn of a trajectory's energy whenever the search jumps to an unrelated structure. A real change of electronic state at a given structure shows against its single point, and is then listed as a doubt."}, "known_errors": ["This sort of step hasn't been checked against measurements. Where 17 of our saddles' energies from the gas were set against experiments, mostly for small molecules on silicon and metals, r²SCAN+rVV10 was off by 0.38 eV on average (70% of their mean size), and too low in 16. On the same structures the error was 0.30 eV (55%) in rev-vdW-DF2, 0.28 eV (51%) in RPBE.", "On our structures, mostly of non-metals, VASP's single points repeated 133 of r²SCAN+rVV10's barriers to 0.008 eV on average (1% of their mean size), and 159 reaction energies to 0.012 eV (1%). A finer k-mesh moved such values by under 0.01 eV on average (under 1%), and by 0.17 eV at most.", "Energies are electronic ones, extrapolated to no smearing, with no zero-point, thermal or entropy terms and no spin–orbit coupling. They hold for this slab and coverage, and the slab's size wasn't varied for this case."], "reacting_bonds": {"where_the_product's_search_began": "at the grafted Hf", "bonds_to_form": ["Hf126–O163"], "bonds_to_break": ["Hf126–N141"]}, "outcome": "No path for this step was found, so the barrier is unknown. One search ended thus: “What was to leave only moved into another bond.” The surface after the step is the product that the potential put first, relaxed by DFT. The lowest product found is another.", "values": [{"quantity": "barrier", "definition": "No path was found.", "eV": null}, {"quantity": "reaction energy", "definition": "The energy of the products apart less that of the reactants apart. It's negative where the step releases energy.", "eV": {"r²SCAN+rVV10": -1.96, "HSE06-D3(BJ)": -1.8, "rev-vdW-DF2": -2.04, "RPBE": -3.02, "ωB97M-V": -1.77}, "agreement": "The slab's 4 methods with dispersion agree on the sign, and span 0.27 eV, or 14% of r²SCAN+rVV10's value. RPBE, without dispersion, has the same sign as r²SCAN+rVV10.", "zero_point_term_to_add_eV": {"r²SCAN+rVV10": -0.01}}, {"quantity": "reaction energy to the lowest product found", "definition": "The same equation's energy, to the lowest product of a separate search over sites and conformers, which a learned potential proposed and DFT relaxed. No path to that product was calculated. This case's series take this value. Its route or site, before it relaxed: at the grafted Hf. In it Hf126 is bonded to O121, N153, O163, N141, O109 and C142; O163 is bonded to H164, Hf126 and Hf107. It's the lower of the two in r²SCAN+rVV10, but in RPBE the product of the plain reaction energy lies lower.", "eV": {"r²SCAN+rVV10": -2.06, "HSE06-D3(BJ)": -1.9, "rev-vdW-DF2": -2.11, "RPBE": -2.92, "ωB97M-V": -1.9}, "agreement": "The slab's 4 methods with dispersion agree on the sign, and span 0.21 eV, or 10% of r²SCAN+rVV10's value. RPBE, without dispersion, has the same sign as r²SCAN+rVV10."}], "states": {"about": "All of these are r²SCAN+rVV10's, unless a key names another method. An atom's number is its place in the cell, and a bonded neighbour is any atom within about 1.3 times the sum of the covalent radii, which at a saddle can be a mere contact. Stiff vibrations are the harmonic ones above 1300 cm⁻¹, of the atoms around the reacting bonds alone. Atoms' moments are Hirshfeld's. A slab's gap and edges are those of the whole thin slab at its k-points, surface states and underside included, so they aren't the material's own. Where a molecule has no bound empty level, its LUMO is a state of its box. The dipole is the whole cell's, and is positive where its positive end is on top.", "in_order": [{"state": "the surface before the step", "is": "a minimum", "lengths_Å": {"Hf126–N141": 2.17}, "bonded_neighbours_Å": {"Hf126": "O121 1.92, O109 2.20, N153 2.06, N141 2.17, N129 2.21, C142 2.64", "N141": "C142 1.48, C140 1.48, Hf126 2.17, Hf100 2.38"}, "bader_charges_e": {"Hf126": 2.5, "N141": -1.27}, "gap_eV": {"r²SCAN+rVV10": 3.39, "HSE06-D3(BJ)": 4.38}, "band_edges_from_the_vacuum_eV": {"r²SCAN+rVV10": {"highest_filled": -4.95, "lowest_empty": -1.55}, "HSE06-D3(BJ)": {"highest_filled": -5.55, "lowest_empty": -1.18}}, "dipole_e_Å": 0.48}, {"state": "the arriving gas", "is": "a molecule of HO", "stiff_vibrations_per_cm": [3717], "bonded_neighbours_Å": {"O163": "H164 0.97"}, "bader_charges_e": {"O163": -0.56}, "moments_muB": {"molecule": 1.0, "O163": 0.96}, "homo_lumo_gap_eV": {"r²SCAN+rVV10": 2.34, "HSE06-D3(BJ)": 4.1}}, {"state": "the surface after the step", "is": "a minimum", "lengths_Å": {"Hf126–O163": 2.07}, "stiff_vibrations_per_cm": [3853], "bonded_neighbours_Å": {"Hf126": "O121 1.91, O163 2.07, O109 2.17, N153 2.05, N129 2.17, C130 2.85", "O163": "H164 0.96, Hf126 2.07, Hf100 2.21"}, "bader_charges_e": {"Hf126": 2.54, "O163": -1.29}, "gap_eV": {"r²SCAN+rVV10": 3.49, "HSE06-D3(BJ)": 4.47}, "band_edges_from_the_vacuum_eV": {"r²SCAN+rVV10": {"highest_filled": -5.01, "lowest_empty": -1.52}, "HSE06-D3(BJ)": {"highest_filled": -5.63, "lowest_empty": -1.16}}, "dipole_e_Å": 0.5, "other_bonds_since_the_reactants": "Hf100–O163 formed"}, {"state": "the leaving gas", "is": "a molecule of C₃H₈N", "bonded_neighbours_Å": {"N141": "C142 1.43, C140 1.43"}, "bader_charges_e": {"N141": -0.79}, "moments_muB": {"molecule": 1.0, "N141": 0.74}, "homo_lumo_gap_eV": {"r²SCAN+rVV10": 3.26, "HSE06-D3(BJ)": 4.34}}]}, "structures": {"about": "Positions in Å of the reacting groups and the atoms that hold them, with the vacuum along +z. The slab is periodic in its plane, so two bonded atoms may be printed a cell apart. The minima and saddles are r²SCAN+rVV10's.", "the surface before the step": "Hf100 -1.10 6.83 14.96; O109 -1.51 8.92 15.48; O121 -3.78 8.79 16.76; Hf126 -2.06 8.77 17.60; N129 -1.21 10.80 17.55; C130 -0.10 11.02 18.50; C139 -1.01 5.59 19.53; C140 -1.31 5.64 18.04; N141 -0.99 6.90 17.33; C142 0.25 7.51 17.85; H143 -1.50 6.40 20.06; H144 0.06 5.63 19.74; H145 -1.38 4.64 19.92; H146 -0.74 4.82 17.56; H147 -2.36 5.43 17.87; H148 0.50 8.42 17.28; H149 1.11 6.84 17.74; H150 0.16 7.77 18.92; N153 -2.59 8.58 19.59", "the surface after the step": "Hf100 -1.09 6.82 14.91; O109 -1.52 8.92 15.43; O121 -3.77 8.91 16.78; Hf126 -2.02 8.78 17.53; N129 -1.16 10.78 17.54; C130 -0.05 10.59 18.51; N153 -2.36 8.34 19.51; O163 -0.97 7.05 17.11; H164 -0.92 6.27 17.66"}, "run_times": ["search for the lowest product with the learned potential PET-MAD and D3(BJ), 2 runs (164 to 175 atoms): 634 to 1,276 s each on 16 vCPUs (AMD EPYC).", "first guesses at the step's saddles with the learned potential PET-MAD and D3(BJ) (175 atoms): 739 s on 16 vCPUs (Intel Xeon).", "relaxations with a learned potential, and not DFT (162 atoms): 66 s on one shared H100.", "checks of the proposed structures with the learned potential PET-MAD and D3(BJ) (175 atoms): 88 s on 8 vCPUs (AMD EPYC).", "r²SCAN+rVV10 relaxation in our DFT code, with the learned potential PET-MAD choosing the steps, 17 runs (126 to 164 atoms): 44 to 694 s each on 16 vCPUs (AMD EPYC, Intel Xeon 6975P-C).", "r²SCAN+rVV10 single point in our DFT code, with a search for lower electronic states, 21 runs (126 to 164 atoms): 99 to 633 s each on 16 vCPUs (AMD EPYC, AMD EPYC 9755, Intel Xeon).", "r²SCAN+rVV10 relaxation of a molecule in our DFT code, with the learned potential PET-MAD choosing the steps (49 atoms): 60 s on 16 vCPUs (AMD EPYC).", "r²SCAN+rVV10 single point of a molecule in our DFT code, with a search for lower electronic states (49 atoms): 68 s on 16 vCPUs (AMD EPYC).", "search for the step's paths with the learned potential PET-MAD and D3(BJ) (164 atoms): 13,006 s on 16 vCPUs (AMD EPYC).", "r²SCAN+rVV10 relaxation of a molecule in our DFT code, with the learned potential PET-MAD choosing the steps, 3 runs (2 to 12 atoms): 30 to 130 s each on 8 vCPUs (AMD EPYC, AMD EPYC 9755).", "r²SCAN+rVV10 single point of a molecule in our DFT code, with a search for lower electronic states, 3 runs (2 to 12 atoms): 20 to 76 s each on 8 vCPUs (AMD EPYC, AMD EPYC 9755).", "r²SCAN+rVV10 search for saddles and their ends in our DFT code, with the learned potential PET-MAD choosing the steps, 2 runs (164 atoms): 13,749 to 22,931 s each on 16 vCPUs (Intel Xeon).", "rev-vdW-DF2 single point in our DFT code, with a search for lower electronic states, 5 runs (152 to 162 atoms): 82 to 268 s each on 16 vCPUs (AMD EPYC, Intel Xeon).", "RPBE single point in our DFT code, with a search for lower electronic states, 5 runs (152 to 162 atoms): 54 to 238 s each on 16 vCPUs (AMD EPYC, Intel Xeon).", "HSE06-D3(BJ) single point in our DFT code, with a search for lower electronic states, 3 runs (152 to 162 atoms): 616 to 841 s each on 16 vCPUs (AMD EPYC, Intel Xeon).", "ωB97M-V single point in our DFT code, with a search for lower electronic states, 4 runs (152 to 162 atoms): 1,803 to 5,263 s each on 16 vCPUs (AMD EPYC, Intel Xeon).", "rev-vdW-DF2 single point of a molecule in our DFT code, with a search for lower electronic states, 3 runs (2 to 12 atoms): 20 to 57 s each on 8 vCPUs (AMD EPYC, AMD EPYC 9755).", "RPBE single point of a molecule in our DFT code, with a search for lower electronic states, 3 runs (2 to 12 atoms): 9 to 30 s each on 8 vCPUs (AMD EPYC, AMD EPYC 9755).", "HSE06-D3(BJ) single point of a molecule in our DFT code, with a search for lower electronic states, 2 runs (2 to 12 atoms): 11 to 34 s each on 8 vCPUs (AMD EPYC, AMD EPYC 9755).", "HSE06-D3(BJ) single point in our DFT code, with a search for lower electronic states (162 atoms): 23 s on one H200.", "rev-vdW-DF2 single points on 3 structures in our DFT code, with a search for lower electronic states (164 atoms): 366 s on 16 vCPUs (AMD EPYC).", "RPBE single points on 3 structures in our DFT code, with a search for lower electronic states (164 atoms): 307 s on 16 vCPUs (AMD EPYC).", "HSE06-D3(BJ) single points on 3 structures in our DFT code, with a search for lower electronic states (164 atoms): 2,579 s on 16 vCPUs (Intel Xeon).", "r²SCAN+rVV10 force constants by finite differences in our DFT code, 6 runs (152 to 164 atoms): 785 to 3,434 s each on 16 vCPUs (AMD EPYC, Intel Xeon).", "r²SCAN+rVV10 force constants by finite differences in our DFT code, 3 runs (2 to 12 atoms): 64 to 720 s each on 8 vCPUs (AMD EPYC, AMD EPYC 9755).", "HSE06-D3(BJ) single point in our DFT code, with a search for lower electronic states (152 atoms): 23 s on one H100.", "ωB97M-V single point of a molecule in our DFT code, with a search for lower electronic states (2 atoms): 33 s on 8 vCPUs (AMD EPYC).", "HSE06-D3(BJ) single point of a molecule in our DFT code, with a search for lower electronic states (12 atoms): 17 s on 16 vCPUs (AMD EPYC).", "ωB97M-V single point of a molecule in our DFT code, with a search for lower electronic states (12 atoms): 43 s on 16 vCPUs (AMD EPYC)."]}